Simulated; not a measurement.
{"series": "Core levels after adsorption of SiMe3(NMe2) on the bare (100) faces of group IV", "what_changes": "the crystal", "about": "These values are gathered from the members' own records, and the series may have further members that aren't given here. A pair of members is compared in the methods that have both. The methods disagree on it if two put it in opposite orders, each by more than any stated margin, and it's otherwise too close to tell if one is within that margin. Signs are counted likewise. A percentage is null where the mean size is within the margin. Agreement between methods doesn't show that they're right.", "quantities": [{"quantity": "Si 2p3/2 binding energy from the clean face's vacuum level, in eV", "methods_and_checks": ["Plane-wave PAW DFT in VASP 6.6.1, as the difference of total energies with and without a core hole, corrected on a surface for the hole's periodic images. Each functional takes the same structure, which r²SCAN+rVV10 in our DFT code relaxed, mostly from a learned potential's proposal. Each element's binding energies are tied to one measured line, so the functionals' agreement on their size shows little, and it's their changes between members that test them. The runs have a frozen core, and on our test molecules r²SCAN's 2p shifts of Al, Si, P and S were on average 6 to 7% larger than all-electron PySCF's, by up to 0.6 eV, and some metals' were off by as large a share or more. A small shift whose initial- and final-state parts nearly cancel can be off by a larger one. A member with unlike atoms of an element gives the sort that its note names. Unless the quantity names an element, that atom can be of another element from one member to the next, as the one that binds comes first. Outside metals each face has its own zero, its vacuum level, so a change of binding energy between faces includes that of their potentials, and spectra wouldn't show it as it stands. Members can differ in their site and coverage, and their own records have the known errors."], "members": [{"member": "bare Si(100), with buckled dimers (p(2×2))", "note": "2p3/2 of Si in SiMe3(NMe2), bonded to 3 C and N; its sort is unchecked against measurements", "r²SCAN": 106.7, "HSE06": 106.7, "PBEsol": 106.59}, {"member": "bare Si₀.₅Ge₀.₅(100), with buckled dimers (p(2×2))", "note": "2p3/2 of Si in SiMe3(NMe2), bonded to 3 C and N; its sort is unchecked against measurements", "r²SCAN": 106.6, "HSE06": 106.6, "PBEsol": 106.49}, {"member": "bare Ge(100), with buckled dimers (p(2×2))", "note": "2p3/2 of Si in SiMe3(NMe2), bonded to N and 3 C; its sort is unchecked against measurements", "r²SCAN": 106.29, "HSE06": 106.28, "PBEsol": 106.21}], "agreement": {"margin": 0.1, "all methods": {"on_each_member's_sign": {"agree": 3, "disagree": 0}, "on_each_pair's_order": {"agree": 2, "disagree": 0, "too_close_to_tell": 1}}, "HSE06 against r²SCAN": {"on_each_member's_sign": {"agree": 3, "disagree": 0}, "on_each_pair's_order": {"agree": 2, "disagree": 0, "too_close_to_tell": 1}, "mean_difference": -0.00333, "mean_absolute_difference_as_percent_of_the_mean_size": 0.0, "mean_absolute_difference_in_changes_between_members_as_percent_of_their_mean_size": 2.4}, "PBEsol against r²SCAN": {"on_each_member's_sign": {"agree": 3, "disagree": 0}, "on_each_pair's_order": {"agree": 2, "disagree": 0, "too_close_to_tell": 1}, "mean_difference": -0.1, "mean_absolute_difference_as_percent_of_the_mean_size": 0.1, "mean_absolute_difference_in_changes_between_members_as_percent_of_their_mean_size": 7.3}}}, {"quantity": "shift from free SiMe3(NMe2)'s Si bonded to N and 3 C, in eV", "methods_and_checks": ["Plane-wave PAW DFT in VASP 6.6.1, as the difference of total energies with and without a core hole, corrected on a surface for the hole's periodic images. Each functional takes the same structure, which r²SCAN+rVV10 in our DFT code relaxed, mostly from a learned potential's proposal. Each element's binding energies are tied to one measured line, so the functionals' agreement on their size shows little, and it's their changes between members that test them. The runs have a frozen core, and on our test molecules r²SCAN's 2p shifts of Al, Si, P and S were on average 6 to 7% larger than all-electron PySCF's, by up to 0.6 eV, and some metals' were off by as large a share or more. A small shift whose initial- and final-state parts nearly cancel can be off by a larger one. A member with unlike atoms of an element gives the sort that its note names. Unless the quantity names an element, that atom can be of another element from one member to the next, as the one that binds comes first. Outside metals each face has its own zero, its vacuum level, so a change of binding energy between faces includes that of their potentials, and spectra wouldn't show it as it stands. Members can differ in their site and coverage, and their own records have the known errors."], "members": [{"member": "bare Si(100), with buckled dimers (p(2×2))", "note": "2p3/2 of Si in SiMe3(NMe2), bonded to 3 C and N; counted from free SiMe3(NMe2)'s Si bonded to N and 3 C; its sort is unchecked against measurements", "r²SCAN": 0.84, "HSE06": 0.82, "PBEsol": 0.73}, {"member": "bare Si₀.₅Ge₀.₅(100), with buckled dimers (p(2×2))", "note": "2p3/2 of Si in SiMe3(NMe2), bonded to 3 C and N; counted from free SiMe3(NMe2)'s Si bonded to N and 3 C; its sort is unchecked against measurements", "r²SCAN": 0.75, "HSE06": 0.72, "PBEsol": 0.63}, {"member": "bare Ge(100), with buckled dimers (p(2×2))", "note": "2p3/2 of Si in SiMe3(NMe2), bonded to N and 3 C; counted from free SiMe3(NMe2)'s Si bonded to N and 3 C; its sort is unchecked against measurements", "r²SCAN": 0.44, "HSE06": 0.4, "PBEsol": 0.35}], "agreement": {"margin": 0.1, "all methods": {"on_each_member's_sign": {"agree": 3, "disagree": 0}, "on_each_pair's_order": {"agree": 2, "disagree": 0, "too_close_to_tell": 1}}, "HSE06 against r²SCAN": {"on_each_member's_sign": {"agree": 3, "disagree": 0}, "on_each_pair's_order": {"agree": 2, "disagree": 0, "too_close_to_tell": 1}, "mean_difference": -0.03, "mean_absolute_difference_as_percent_of_the_mean_size": 4.4, "mean_absolute_difference_in_changes_between_members_as_percent_of_their_mean_size": 5.0}, "PBEsol against r²SCAN": {"on_each_member's_sign": {"agree": 3, "disagree": 0}, "on_each_pair's_order": {"agree": 2, "disagree": 0, "too_close_to_tell": 1}, "mean_difference": -0.107, "mean_absolute_difference_as_percent_of_the_mean_size": 15.8, "mean_absolute_difference_in_changes_between_members_as_percent_of_their_mean_size": 7.5}}}, {"quantity": "N 1s binding energy from the clean face's vacuum level, in eV", "methods_and_checks": ["Plane-wave PAW DFT in VASP 6.6.1, as the difference of total energies with and without a core hole, corrected on a surface for the hole's periodic images. Each functional takes the same structure, which r²SCAN+rVV10 in our DFT code relaxed, mostly from a learned potential's proposal. Each element's binding energies are tied to one measured line, so the functionals' agreement on their size shows little, and it's their changes between members that test them. The runs have a frozen core, and on our test molecules r²SCAN's 2p shifts of Al, Si, P and S were on average 6 to 7% larger than all-electron PySCF's, by up to 0.6 eV, and some metals' were off by as large a share or more. A small shift whose initial- and final-state parts nearly cancel can be off by a larger one. A member with unlike atoms of an element gives the sort that its note names. Unless the quantity names an element, that atom can be of another element from one member to the next, as the one that binds comes first. Outside metals each face has its own zero, its vacuum level, so a change of binding energy between faces includes that of their potentials, and spectra wouldn't show it as it stands. Members can differ in their site and coverage, and their own records have the known errors."], "members": [{"member": "bare Si(100), with buckled dimers (p(2×2))", "note": "1s of N in SiMe3(NMe2), bonded to 2 C and Si, and to Si of the surface; its sort is unchecked against measurements", "r²SCAN": 405.44, "HSE06": 405.49, "PBEsol": 405.45}, {"member": "bare Si₀.₅Ge₀.₅(100), with buckled dimers (p(2×2))", "note": "1s of N in SiMe3(NMe2), bonded to 2 C and Si, and to Si of the surface; its sort is unchecked against measurements", "r²SCAN": 405.31, "HSE06": 405.34, "PBEsol": 405.31}, {"member": "bare Ge(100), with buckled dimers (p(2×2))", "note": "1s of N in SiMe3(NMe2), bonded to 2 C and Si, and to Ge of the surface; its sort is unchecked against measurements", "r²SCAN": 404.62, "HSE06": 404.63, "PBEsol": 404.67}], "agreement": {"margin": 0.1, "all methods": {"on_each_member's_sign": {"agree": 3, "disagree": 0}, "on_each_pair's_order": {"agree": 3, "disagree": 0}}, "HSE06 against r²SCAN": {"on_each_member's_sign": {"agree": 3, "disagree": 0}, "on_each_pair's_order": {"agree": 3, "disagree": 0}, "mean_difference": 0.03, "mean_absolute_difference_as_percent_of_the_mean_size": 0.0, "mean_absolute_difference_in_changes_between_members_as_percent_of_their_mean_size": 4.9}, "PBEsol against r²SCAN": {"on_each_member's_sign": {"agree": 3, "disagree": 0}, "on_each_pair's_order": {"agree": 3, "disagree": 0}, "mean_difference": 0.02, "mean_absolute_difference_as_percent_of_the_mean_size": 0.0, "mean_absolute_difference_in_changes_between_members_as_percent_of_their_mean_size": 6.1}}}, {"quantity": "shift from free SiMe3(NMe2)'s N bonded to 2 C and Si, in eV", "methods_and_checks": ["Plane-wave PAW DFT in VASP 6.6.1, as the difference of total energies with and without a core hole, corrected on a surface for the hole's periodic images. Each functional takes the same structure, which r²SCAN+rVV10 in our DFT code relaxed, mostly from a learned potential's proposal. Each element's binding energies are tied to one measured line, so the functionals' agreement on their size shows little, and it's their changes between members that test them. The runs have a frozen core, and on our test molecules r²SCAN's 2p shifts of Al, Si, P and S were on average 6 to 7% larger than all-electron PySCF's, by up to 0.6 eV, and some metals' were off by as large a share or more. A small shift whose initial- and final-state parts nearly cancel can be off by a larger one. A member with unlike atoms of an element gives the sort that its note names. Unless the quantity names an element, that atom can be of another element from one member to the next, as the one that binds comes first. Outside metals each face has its own zero, its vacuum level, so a change of binding energy between faces includes that of their potentials, and spectra wouldn't show it as it stands. Members can differ in their site and coverage, and their own records have the known errors."], "members": [{"member": "bare Si(100), with buckled dimers (p(2×2))", "note": "1s of N in SiMe3(NMe2), bonded to 2 C and Si, and to Si of the surface; counted from free SiMe3(NMe2)'s N bonded to 2 C and Si; its sort is unchecked against measurements", "r²SCAN": 1.71, "HSE06": 1.72, "PBEsol": 1.56}, {"member": "bare Si₀.₅Ge₀.₅(100), with buckled dimers (p(2×2))", "note": "1s of N in SiMe3(NMe2), bonded to 2 C and Si, and to Si of the surface; counted from free SiMe3(NMe2)'s N bonded to 2 C and Si; its sort is unchecked against measurements", "r²SCAN": 1.58, "HSE06": 1.58, "PBEsol": 1.43}, {"member": "bare Ge(100), with buckled dimers (p(2×2))", "note": "1s of N in SiMe3(NMe2), bonded to 2 C and Si, and to Ge of the surface; counted from free SiMe3(NMe2)'s N bonded to 2 C and Si; its sort is unchecked against measurements", "r²SCAN": 0.89, "HSE06": 0.87, "PBEsol": 0.78}], "agreement": {"margin": 0.1, "all methods": {"on_each_member's_sign": {"agree": 3, "disagree": 0}, "on_each_pair's_order": {"agree": 3, "disagree": 0}}, "HSE06 against r²SCAN": {"on_each_member's_sign": {"agree": 3, "disagree": 0}, "on_each_pair's_order": {"agree": 3, "disagree": 0}, "mean_difference": -0.00333, "mean_absolute_difference_as_percent_of_the_mean_size": 0.7, "mean_absolute_difference_in_changes_between_members_as_percent_of_their_mean_size": 3.7}, "PBEsol against r²SCAN": {"on_each_member's_sign": {"agree": 3, "disagree": 0}, "on_each_pair's_order": {"agree": 3, "disagree": 0}, "mean_difference": -0.137, "mean_absolute_difference_as_percent_of_the_mean_size": 9.8, "mean_absolute_difference_in_changes_between_members_as_percent_of_their_mean_size": 4.9}}}, {"quantity": "C 1s binding energy from the clean face's vacuum level, in eV", "methods_and_checks": ["Plane-wave PAW DFT in VASP 6.6.1, as the difference of total energies with and without a core hole, corrected on a surface for the hole's periodic images. Each functional takes the same structure, which r²SCAN+rVV10 in our DFT code relaxed, mostly from a learned potential's proposal. Each element's binding energies are tied to one measured line, so the functionals' agreement on their size shows little, and it's their changes between members that test them. The runs have a frozen core, and on our test molecules r²SCAN's 2p shifts of Al, Si, P and S were on average 6 to 7% larger than all-electron PySCF's, by up to 0.6 eV, and some metals' were off by as large a share or more. A small shift whose initial- and final-state parts nearly cancel can be off by a larger one. A member with unlike atoms of an element gives the sort that its note names. Unless the quantity names an element, that atom can be of another element from one member to the next, as the one that binds comes first. Outside metals each face has its own zero, its vacuum level, so a change of binding energy between faces includes that of their potentials, and spectra wouldn't show it as it stands. Members can differ in their site and coverage, and their own records have the known errors."], "members": [{"member": "bare Si(100), with buckled dimers (p(2×2))", "note": "1s of C in SiMe3(NMe2), bonded to 3 H and N; its sort is unchecked against measurements", "r²SCAN": 291.13, "HSE06": 291.13, "PBEsol": 291.01}, {"member": "bare Si₀.₅Ge₀.₅(100), with buckled dimers (p(2×2))", "note": "1s of C in SiMe3(NMe2), bonded to 3 H and N; its sort is unchecked against measurements", "r²SCAN": 291.05, "HSE06": 291.03, "PBEsol": 290.92}, {"member": "bare Ge(100), with buckled dimers (p(2×2))", "note": "1s of C in SiMe3(NMe2), bonded to 3 H and N; its sort is unchecked against measurements", "r²SCAN": 290.68, "HSE06": 290.67, "PBEsol": 290.56}], "agreement": {"margin": 0.1, "all methods": {"on_each_member's_sign": {"agree": 3, "disagree": 0}, "on_each_pair's_order": {"agree": 2, "disagree": 0, "too_close_to_tell": 1}}, "HSE06 against r²SCAN": {"on_each_member's_sign": {"agree": 3, "disagree": 0}, "on_each_pair's_order": {"agree": 2, "disagree": 0, "too_close_to_tell": 1}, "mean_difference": -0.01, "mean_absolute_difference_as_percent_of_the_mean_size": 0.0, "mean_absolute_difference_in_changes_between_members_as_percent_of_their_mean_size": 4.4}, "PBEsol against r²SCAN": {"on_each_member's_sign": {"agree": 3, "disagree": 0}, "on_each_pair's_order": {"agree": 2, "disagree": 0, "too_close_to_tell": 1}, "mean_difference": -0.123, "mean_absolute_difference_as_percent_of_the_mean_size": 0.0, "mean_absolute_difference_in_changes_between_members_as_percent_of_their_mean_size": 2.2}}}, {"quantity": "shift from free SiMe3(NMe2)'s C bonded to 3 H and N, in eV", "methods_and_checks": ["Plane-wave PAW DFT in VASP 6.6.1, as the difference of total energies with and without a core hole, corrected on a surface for the hole's periodic images. Each functional takes the same structure, which r²SCAN+rVV10 in our DFT code relaxed, mostly from a learned potential's proposal. Each element's binding energies are tied to one measured line, so the functionals' agreement on their size shows little, and it's their changes between members that test them. The runs have a frozen core, and on our test molecules r²SCAN's 2p shifts of Al, Si, P and S were on average 6 to 7% larger than all-electron PySCF's, by up to 0.6 eV, and some metals' were off by as large a share or more. A small shift whose initial- and final-state parts nearly cancel can be off by a larger one. A member with unlike atoms of an element gives the sort that its note names. Unless the quantity names an element, that atom can be of another element from one member to the next, as the one that binds comes first. Outside metals each face has its own zero, its vacuum level, so a change of binding energy between faces includes that of their potentials, and spectra wouldn't show it as it stands. Members can differ in their site and coverage, and their own records have the known errors."], "members": [{"member": "bare Si(100), with buckled dimers (p(2×2))", "note": "1s of C in SiMe3(NMe2), bonded to 3 H and N; counted from free SiMe3(NMe2)'s C bonded to 3 H and N; its sort is unchecked against measurements", "r²SCAN": -0.03, "HSE06": -0.05, "PBEsol": -0.14}, {"member": "bare Si₀.₅Ge₀.₅(100), with buckled dimers (p(2×2))", "note": "1s of C in SiMe3(NMe2), bonded to 3 H and N; counted from free SiMe3(NMe2)'s C bonded to 3 H and N; its sort is unchecked against measurements", "r²SCAN": -0.11, "HSE06": -0.14, "PBEsol": -0.23}, {"member": "bare Ge(100), with buckled dimers (p(2×2))", "note": "1s of C in SiMe3(NMe2), bonded to 3 H and N; counted from free SiMe3(NMe2)'s C bonded to 3 H and N; its sort is unchecked against measurements", "r²SCAN": -0.48, "HSE06": -0.5, "PBEsol": -0.58}], "agreement": {"margin": 0.1, "all methods": {"on_each_member's_sign": {"agree": 2, "disagree": 0, "too_close_to_tell": 1}, "on_each_pair's_order": {"agree": 2, "disagree": 0, "too_close_to_tell": 1}}, "HSE06 against r²SCAN": {"on_each_member's_sign": {"agree": 2, "disagree": 0, "too_close_to_tell": 1}, "on_each_pair's_order": {"agree": 2, "disagree": 0, "too_close_to_tell": 1}, "mean_difference": -0.0233, "mean_absolute_difference_as_percent_of_the_mean_size": 11.3, "mean_absolute_difference_in_changes_between_members_as_percent_of_their_mean_size": 2.2}, "PBEsol against r²SCAN": {"on_each_member's_sign": {"agree": 2, "disagree": 0, "too_close_to_tell": 1}, "on_each_pair's_order": {"agree": 2, "disagree": 0, "too_close_to_tell": 1}, "mean_difference": -0.11, "mean_absolute_difference_as_percent_of_the_mean_size": 53.2, "mean_absolute_difference_in_changes_between_members_as_percent_of_their_mean_size": 4.4}}}, {"quantity": "shift from free SiMe3(NMe2)'s C bonded to 3 H and Si, in eV", "methods_and_checks": ["Plane-wave PAW DFT in VASP 6.6.1, as the difference of total energies with and without a core hole, corrected on a surface for the hole's periodic images. Each functional takes the same structure, which r²SCAN+rVV10 in our DFT code relaxed, mostly from a learned potential's proposal. Each element's binding energies are tied to one measured line, so the functionals' agreement on their size shows little, and it's their changes between members that test them. The runs have a frozen core, and on our test molecules r²SCAN's 2p shifts of Al, Si, P and S were on average 6 to 7% larger than all-electron PySCF's, by up to 0.6 eV, and some metals' were off by as large a share or more. A small shift whose initial- and final-state parts nearly cancel can be off by a larger one. A member with unlike atoms of an element gives the sort that its note names. Unless the quantity names an element, that atom can be of another element from one member to the next, as the one that binds comes first. Outside metals each face has its own zero, its vacuum level, so a change of binding energy between faces includes that of their potentials, and spectra wouldn't show it as it stands. Members can differ in their site and coverage, and their own records have the known errors."], "members": [{"member": "bare Si(100), with buckled dimers (p(2×2))", "note": "1s of C in SiMe3(NMe2), bonded to 3 H and Si; counted from free SiMe3(NMe2)'s C bonded to 3 H and Si; its sort is unchecked against measurements", "r²SCAN": 0.02, "HSE06": -0.02, "PBEsol": -0.09}, {"member": "bare Si₀.₅Ge₀.₅(100), with buckled dimers (p(2×2))", "note": "1s of C in SiMe3(NMe2), bonded to 3 H and Si; counted from free SiMe3(NMe2)'s C bonded to 3 H and Si; its sort is unchecked against measurements", "r²SCAN": -0.04, "HSE06": -0.09, "PBEsol": -0.16}, {"member": "bare Ge(100), with buckled dimers (p(2×2))", "note": "1s of C in SiMe3(NMe2), bonded to 3 H and Si; counted from free SiMe3(NMe2)'s C bonded to 3 H and Si (the one at 289.62 eV in r²SCAN, 1.88 Å from its heavy neighbour); its sort is unchecked against measurements. Of its like atoms that share a line, only the one with the hole gives the shift. They differ in the gas, so a step to another member can include a change of atom.", "r²SCAN": -0.13, "HSE06": -0.17, "PBEsol": -0.22}], "agreement": {"margin": 0.1, "all methods": {"on_each_member's_sign": {"agree": 1, "disagree": 0, "too_close_to_tell": 2}, "on_each_pair's_order": {"agree": 1, "disagree": 0, "too_close_to_tell": 2}}, "HSE06 against r²SCAN": {"on_each_member's_sign": {"agree": 1, "disagree": 0, "too_close_to_tell": 2}, "on_each_pair's_order": {"agree": 1, "disagree": 0, "too_close_to_tell": 2}, "mean_difference": -0.0433, "mean_absolute_difference_as_percent_of_the_mean_size": null, "mean_absolute_difference_in_changes_between_members_as_percent_of_their_mean_size": null}, "PBEsol against r²SCAN": {"on_each_member's_sign": {"agree": 1, "disagree": 0, "too_close_to_tell": 2}, "on_each_pair's_order": {"agree": 1, "disagree": 0, "too_close_to_tell": 2}, "mean_difference": -0.107, "mean_absolute_difference_as_percent_of_the_mean_size": null, "mean_absolute_difference_in_changes_between_members_as_percent_of_their_mean_size": null}}}, {"quantity": "shift from the substrate's own line, of a surface atom that the species has changed, in eV", "methods_and_checks": ["Plane-wave PAW DFT in VASP 6.6.1, as the difference of total energies with and without a core hole, corrected on a surface for the hole's periodic images. Each functional takes the same structure, which r²SCAN+rVV10 in our DFT code relaxed, mostly from a learned potential's proposal. Each element's binding energies are tied to one measured line, so the functionals' agreement on their size shows little, and it's their changes between members that test them. The runs have a frozen core, and on our test molecules r²SCAN's 2p shifts of Al, Si, P and S were on average 6 to 7% larger than all-electron PySCF's, by up to 0.6 eV, and some metals' were off by as large a share or more. A small shift whose initial- and final-state parts nearly cancel can be off by a larger one. A member with unlike atoms of an element gives the sort that its note names. Unless the quantity names an element, that atom can be of another element from one member to the next, as the one that binds comes first. Outside metals each face has its own zero, its vacuum level, so a change of binding energy between faces includes that of their potentials, and spectra wouldn't show it as it stands. Members can differ in their site and coverage, and their own records have the known errors."], "members": [{"member": "bare Si(100), with buckled dimers (p(2×2))", "note": "2p3/2 of surface Si bonded to 3 Si, and to N of the species; its sort is unchecked against measurements", "r²SCAN": 0.82, "HSE06": 0.85, "PBEsol": 0.76}, {"member": "bare Si₀.₅Ge₀.₅(100), with buckled dimers (p(2×2))", "note": "2p3/2 of surface Si bonded to Si and 2 Ge, and to N of the species; its sort is unchecked against measurements", "r²SCAN": 0.7, "HSE06": 0.74, "PBEsol": 0.64}, {"member": "bare Ge(100), with buckled dimers (p(2×2))", "note": "3d5/2 of surface Ge bonded to 3 Ge, and to N of the species; its sort is unchecked against measurements", "r²SCAN": 0.36, "HSE06": 0.42, "PBEsol": 0.32}], "agreement": {"margin": 0.1, "all methods": {"on_each_member's_sign": {"agree": 3, "disagree": 0}, "on_each_pair's_order": {"agree": 3, "disagree": 0}}, "HSE06 against r²SCAN": {"on_each_member's_sign": {"agree": 3, "disagree": 0}, "on_each_pair's_order": {"agree": 3, "disagree": 0}, "mean_difference": 0.0433, "mean_absolute_difference_as_percent_of_the_mean_size": 6.9, "mean_absolute_difference_in_changes_between_members_as_percent_of_their_mean_size": 6.5}, "PBEsol against r²SCAN": {"on_each_member's_sign": {"agree": 3, "disagree": 0}, "on_each_pair's_order": {"agree": 3, "disagree": 0}, "mean_difference": -0.0533, "mean_absolute_difference_as_percent_of_the_mean_size": 8.5, "mean_absolute_difference_in_changes_between_members_as_percent_of_their_mean_size": 4.3}}}]}